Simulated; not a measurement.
{"step": "the O vacancy + H₂ → 2 H on its cations", "site": "a vacancy of O", "place": "0.7 Å into the orthorhombic Hf₀.₅Zr₀.₅O₂ from interface 1, orthorhombic Hf₀.₅Zr₀.₅O₂(100) under amorphous SiO₂", "stack": "orthorhombic Hf₀.₅Zr₀.₅O₂(100) on amorphous SiO₂", "series": ["the reactions of one O vacancy (at O137, a vacancy of O) in a stack of orthorhombic Hf₀.₅Zr₀.₅O₂(100) on amorphous SiO₂, by the reagent", "the step the O vacancy + H₂ → 2 H on its cations, at the O vacancy of orthorhombic Hf₀.₅Zr₀.₅O₂ in a stack of orthorhombic Hf₀.₅Zr₀.₅O₂(100) on amorphous SiO₂, by its depth at interface 1, orthorhombic Hf₀.₅Zr₀.₅O₂(100) under amorphous SiO₂", "the O vacancy + H₂ → 2 H on its cations, at the vacancy that O137 leaves in a stack of orthorhombic HfO₂(100) on amorphous SiO₂, and in stacks of the same bonding, by the share of Zr among Hf and Zr"], "model": "The clean cell has 261 atoms and is 11.3 × 11.3 Å in the plane. It repeats 13 Å of orthorhombic Hf₀.₅Zr₀.₅O₂ and 13 Å of amorphous SiO₂, with no vacuum. The periodic stack has 13 Å of orthorhombic Hf₀.₅Zr₀.₅O₂(100), at its own lattice, and 13 Å of amorphous SiO₂, with two abrupt interfaces and no hydrogen. The crystal's longest axis is normal to the interfaces, so it is polarised along them, and not across them. The glass was melted and quenched between the crystal's faces, with springs to keep the crystal whole, on the learned potential NEP89, and then annealed on the learned potential PET-MAD, while a restraint kept the layers from polarising along the normal. This one was chosen from 8 that r²SCAN relaxed, by their energies, gaps, built-in fields and odd coordinations. It was made with Hf, of which Zr then replaced half, in an ordered pattern. r²SCAN aged it by keeping whichever of 252 local disturbances lowered it, and relaxed its atoms and its period. It is one model of many possible local structures.", "method": "Plane-wave PAW DFT in our DFT code, with waves that fade out about a cutoff of 510 eV and end at 561, the one k-point (¼, ¼, ¼) and 0.01 eV of Gaussian smearing. A model of springs sketched routes for this step, with its possible partners and the sides from which they meet. PET-MAD and another learned potential followed those, and proposed 1 route. The meta-GGA r²SCAN took a single point at each one's top, and relaxed the ends of each, with all atoms free in a fixed lattice. It ran a climbing-image nudged elastic band of five inner images on 1 of them. The screened hybrid HSE06 then relaxed that route's ends and band again. The values in the double range-separated hybrid HISS are single points on HSE06's structures. The values in r²SCAN+rVV10 and the GGA RPBE are single points on r²SCAN's structures. The periodic images of each stage's fitted dipole are removed by this study's own model of layered dielectrics. Every functional's start, top and end were solved with a search for lower electronic states. This is one step at one site of one model, and another mechanism can be lower. The energies have no vibrations, tunnelling or temperature.", "known_errors": "Against 10 measured activation energies of H₂'s reaction with dangling bonds and of the H's loss, with zero-point terms, HSE06 was 0.35 eV off on average (16% of their size). That missed our marks, but beat predicting no change between like cases. The others' mean misses were: HISS 0.36 eV (17%), r²SCAN 0.39 eV (18%). At the Si and Ge of a channel, its barriers counted from H₂ in the gas were on average 0.33 eV too low (21%), and its energies to free an H atom 0.48 eV too high (18%). Some of the measured barriers count from H₂ dissolved in the oxide, which could move that first error by 0.1 eV (6%) either way. Those are all in Si, SiGe, SiC or SiO₂, and no other material's, passivant's or step's energy was checked. In 162 cases drawn at random, a wider search from another seed found a top over 0.1 eV lower in r²SCAN for 11, by up to 1.05 eV (65% of its barrier). In 124 cases, VASP's r²SCAN barrier on the same structures differed by 0.01 eV on average (0.9%). A site alone was relaxed once from the clean stack's structure, with no search for lower forms. ", "notes": ["In HSE06 and r²SCAN the start reacted as it relaxed, so it was relaxed again with Zr45–H263 and Hf49–H262 held apart, at about a learned potential's distance. It is no minimum, and energies that count from it depend on that distance.", "In HSE06 and r²SCAN the start's H₂ is stretched, so it is bound to the site and not free.", "In HSE06 and r²SCAN the program warned that the band's barrier is doubtful.", "In HSE06 and r²SCAN no point of the path is higher than its start, which stands for the top.", "In HSE06 the path from the start has to climb at least 0.52 eV out of a well past the top, which is more than its barrier. So no rate is given that way.", "In HSE06 the path passes a well of at least 0.52 eV, so it is more than one step, and only one of its tops was climbed.", "In r²SCAN the path from the start has to climb at least 0.78 eV out of a well past the top, which is more than its barrier. So no rate is given that way.", "In r²SCAN the path passes a well of at least 0.78 eV, so it is more than one step, and only one of its tops was climbed."], "conventions": "The reaction energy is the end's less the start's. Each is this route's own local minimum, with the reactants or the products side by side, and their lowest form can lie well under it. Atoms keep their numbers in the clean stack, but for added ones and the site's own H, which follow those, and z runs across the layers. Each near atom is given in one periodic image, so a bond may cross the cell's edge. An IAO charge is an atom's charge in our DFT code's intrinsic atomic orbitals.", "bonds_in_HSE06": {"broken": ["H262–H263"], "formed": ["Zr45–H263", "Hf49–H262", "Hf50–H263"]}, "barrier_eV": {"HSE06": 0.0, "HISS": 0.0, "r²SCAN": 0.0, "r²SCAN+rVV10": 0.0, "RPBE": 0.0}, "reverse_barrier_eV": {"HSE06": 2.05, "HISS": 2.24, "r²SCAN": 2.0, "r²SCAN+rVV10": 1.99, "RPBE": 1.82}, "reaction_energy_eV": {"HSE06": -2.05, "HISS": -2.24, "r²SCAN": -2.0, "r²SCAN+rVV10": -1.99, "RPBE": -1.82}, "eV over the neutral site alone and H₂ in the gas": {"start": {"HSE06": 0.74, "HISS": 0.81, "r²SCAN": 0.63, "r²SCAN+rVV10": 0.52, "RPBE": 0.99}, "top": {"HSE06": 0.74, "HISS": 0.81, "r²SCAN": 0.63, "r²SCAN+rVV10": 0.52, "RPBE": 0.99}, "end": {"HSE06": -1.31, "HISS": -1.44, "r²SCAN": -1.37, "r²SCAN+rVV10": -1.47, "RPBE": -0.84}}, "agreement_of_the_functionals": {"spread_of_the_barrier": "0.00 eV, where HSE06's barrier is 0.00 eV", "all_give_the_reaction_energy_one_sign": true}, "paths": {"HSE06": {"distance_along_it_angstrom": [0.0, 1.44, 3.6, 4.14, 5.13, 7.33, 9.31], "uncorrected_energy_eV": [0.0, -1.38, -2.04, -1.98, -1.88, -1.52, -2.05], "lengths_angstrom": {"Zr45–H263": [2.26, 1.76, 1.88, 1.88, 1.87, 1.79, 1.91], "Hf49–H262": [2.58, 1.95, 2.12, 2.53, 2.14, 1.92, 1.9], "Hf50–H263": [2.71, 3.36, 4.47, 4.19, 4.33, 2.97, 1.95], "H262–H263": [0.89, 1.75, 1.98, 2.03, 1.91, 1.74, 1.74]}}, "r²SCAN": {"distance_along_it_angstrom": [0.0, 1.09, 3.05, 4.41, 6.23, 7.92, 9.54], "uncorrected_energy_eV": [0.0, -1.44, -1.48, -1.94, -1.17, -1.54, -2.0], "lengths_angstrom": {"Zr45–H263": [2.26, 1.8, 1.87, 1.86, 1.84, 1.86, 1.9], "Hf49–H262": [2.58, 1.93, 2.15, 3.04, 2.02, 1.89, 1.9], "Hf50–H263": [2.69, 2.94, 4.05, 3.78, 3.57, 2.4, 1.94], "H262–H263": [0.91, 1.74, 1.83, 1.83, 1.75, 1.75, 1.72]}}}, "hydrogen's_vibrations_in_r²SCAN": {"moving_atoms_with_all_others_held": ["H262", "H263"], "harmonic_modes_per_cm": {"start": ["371i", 670, 791, 1096, 1544, 2107], "top": ["371i", 670, 791, 1096, 1544, 2107], "end": [672, 795, 919, 1366, 1687, 1930], "H₂ in the gas": [4437]}, "zero_point_energy_to_add_eV": {"barrier": {"H": 0.0, "D": 0.0}, "top_over_H₂_in_the_gas": {"H": 0.11, "D": 0.08}, "reverse_barrier": {"H": -0.072, "D": -0.051}, "reaction_energy": {"H": 0.072, "D": 0.051}}}, "electrons_in_HSE06": {"gap of orthorhombic Hf₀.₅Zr₀.₅O₂, eV": 5.57, "start": {"iao_charges": {"H262": -0.06, "H263": -0.05, "Zr45": 1.19, "Hf49": 1.44}, "localised orbitals over the valence edge of orthorhombic Hf₀.₅Zr₀.₅O₂": [{"eV": 4.33, "spin": "both", "filling": 1.0, "largest_shares": {"Zr45": 0.24, "H262": 0.2, "Hf49": 0.13, "H263": 0.11}}]}, "top": {"iao_charges": {"H262": -0.06, "H263": -0.05, "Zr45": 1.19, "Hf49": 1.44}, "localised orbitals over the valence edge of orthorhombic Hf₀.₅Zr₀.₅O₂": [{"eV": 4.33, "spin": "both", "filling": 1.0, "largest_shares": {"Zr45": 0.24, "H262": 0.2, "Hf49": 0.13, "H263": 0.11}}]}, "end": {"iao_charges": {"H262": -0.27, "H263": -0.22, "Zr45": 1.44, "Hf49": 1.58}, "localised orbitals over the valence edge of orthorhombic Hf₀.₅Zr₀.₅O₂": [{"eV": 1.19, "spin": "both", "filling": 1.0, "largest_shares": {"H263": 0.24, "H262": 0.24, "Zr45": 0.07, "O229": 0.07}}]}}, "ends_in_HSE06": {"start": [{"atom": "H262", "bonds_angstrom": {"H263": 0.892, "Zr45": 2.016}, "bond_angles_degrees": [94.0]}, {"atom": "H263", "bonds_angstrom": {"H262": 0.892}}, {"atom": "Zr45", "bonds_angstrom": {"H262": 2.016, "O100": 2.122, "O117": 2.168, "O127": 2.177, "O134": 2.247, "O225": 2.253, "O101": 2.329}}, {"atom": "Hf49", "bonds_angstrom": {"O229": 2.016, "O126": 2.043, "O132": 2.162, "O115": 2.173, "O205": 2.517, "O106": 2.57, "O250": 2.588}}], "end": [{"atom": "H262", "bonds_angstrom": {"Zr45": 1.893, "Hf49": 1.897}, "bond_angles_degrees": [151.7]}, {"atom": "H263", "bonds_angstrom": {"Zr45": 1.908, "Hf50": 1.953}, "bond_angles_degrees": [119.3]}, {"atom": "Zr45", "bonds_angstrom": {"H262": 1.893, "H263": 1.908, "O100": 2.057, "O134": 2.137, "O127": 2.172, "O117": 2.267, "O101": 2.268, "O225": 2.414}}, {"atom": "Hf49", "bonds_angstrom": {"H262": 1.897, "O229": 2.016, "O126": 2.07, "O132": 2.127, "O115": 2.235, "O205": 2.443, "O250": 2.477, "O106": 2.544}}]}, "near_atoms_in_HSE06_angstrom": {"start": {"H263": [0.0, 0.0, 0.0], "H262": [0.59, 0.34, -0.58], "O135": [-0.25, -1.99, 0.68], "O244": [-0.81, 1.16, 1.69], "Zr45": [-0.83, 1.17, -1.74], "Si159": [1.21, -1.56, 1.17], "Si176": [0.8, 1.3, 1.92], "O138": [1.4, -0.21, 2.02], "O127": [-0.94, -0.96, -2.18], "O196": [1.88, -1.71, -0.37], "O134": [-2.5, 0.66, -0.33], "Hf50": [0.16, -2.35, -1.35], "O229": [1.56, 2.09, 0.76], "Si177": [-2.04, 1.72, 0.82], "O225": [-1.35, 2.77, -0.24], "Hf49": [2.42, 2.08, -1.07], "O205": [3.58, 0.12, -0.01], "O105": [1.71, -1.75, -2.94], "O100": [0.17, 1.25, -3.62], "O115": [2.88, 0.65, -2.64], "O126": [1.15, 3.28, -2.13], "O101": [-2.72, 0.6, -2.98], "O117": [-1.64, 2.85, -2.85], "O132": [4.21, 2.76, -0.07], "O250": [2.48, 4.55, -0.29], "O106": [4.04, 2.9, -2.88]}, "top, those over 0.1 Å from the start": {}, "end, those over 0.1 Å from the start": {"H263": [0.54, -0.3, -1.39], "H262": [0.77, 1.36, -0.94], "O135": [-0.2, -1.71, 0.6], "O244": [-0.65, 1.11, 1.5], "Zr45": [-0.89, 0.92, -1.74], "Si159": [1.28, -1.48, 1.15], "Si176": [0.9, 1.35, 1.92], "O138": [1.55, -0.14, 1.99], "O127": [-1.33, -1.17, -2.13], "O196": [2.02, -1.76, -0.32], "Hf50": [0.18, -2.21, -1.34], "O229": [1.75, 2.24, 0.9], "Hf49": [2.48, 2.19, -0.98], "O205": [3.6, 0.23, -0.05], "O100": [0.18, 1.16, -3.48], "O126": [1.28, 3.38, -2.18]}}, "run_times": ["r²SCAN relaxation in our DFT code (261 atoms): 148 s on 16 vCPUs (AMD EPYC).", "r²SCAN single point with a search for lower states in our DFT code, 4 runs (260 to 262 atoms): 239 to 888 s each on 16 vCPUs (AMD EPYC, Intel Xeon).", "sketches of the reaction's routes from a model of springs: 4 s on 2 vCPUs (AMD EPYC).", "searches for saddles and their ends with a learned potential, and not DFT (262 atoms): 50 s on one shared H100.", "search of the reaction's routes with the learned potential PET-MAD (262 atoms): 1,215 s on 16 vCPUs (Intel Xeon).", "r²SCAN single point in our DFT code (262 atoms): 68 s on 16 vCPUs (AMD EPYC).", "r²SCAN relaxation of a reaction's end in our DFT code, 4 runs (260 to 262 atoms): 142 to 753 s each on 16 vCPUs (AMD EPYC, Intel Xeon).", "r²SCAN elastic band in our DFT code (262 atoms): 2,591 s on 16 vCPUs (Intel Xeon).", "HSE06 relaxation in our DFT code (261 atoms): 552 s on 16 vCPUs (AMD EPYC).", "HSE06 single point with a search for lower states in our DFT code, 3 runs (261 to 262 atoms): 51 to 69 s each on one H200.", "HSE06 relaxation of a reaction's end in our DFT code, 4 runs (260 to 262 atoms): 18 to 36 s each on one H200.", "HSE06 elastic band in our DFT code (262 atoms): 141 s on one H200.", "HSE06 single point with a search for lower states in our DFT code (260 atoms): 72 s on one H100.", "HISS single point with a search for lower states in our DFT code, 2 runs (262 atoms): 79 to 178 s each on one H200.", "HISS single point with a search for lower states in our DFT code, 2 runs (260 to 261 atoms): 76 to 114 s each on one H100.", "RPBE single point with a search for lower states in our DFT code, 4 runs (260 to 262 atoms): 141 to 435 s each on 16 vCPUs (AMD EPYC, Intel Xeon).", "r²SCAN+rVV10 single point with a search for lower states in our DFT code, 4 runs (260 to 262 atoms): 193 to 760 s each on 16 vCPUs (AMD EPYC, Intel Xeon).", "r²SCAN displacements of hydrogen in our DFT code, 2 runs (262 atoms): 464 to 974 s each on 16 vCPUs (AMD EPYC, Intel Xeon)."]}